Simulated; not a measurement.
{"material": "amorphous Hf₃₉Zr₂₇La₂₆Al₈ oxynitride with 42% N", "nominal_atomic_percent": {"Al": 3.18, "Hf": 15.52, "La": 10.35, "N": 25.28, "O": 34.91, "Zr": 10.75}, "how_its_cells_were_made": "The learned potential PET-MAD-S 1.6 cooled 6 melts of about 102 atoms (starting temperature 4300 to 4500 K) at 95 to 99 K/ps, with its pressure corrected to DFT's, to 45% of their starting temperature, and then to 300 K in a few ps. VASP, in r²SCAN+rVV10 without spin, then relaxed each glass's atoms and volume at 0 K. Springs kept the hot anions from pairing. So fast a quench leaves more disorder than a real glass has, and the composition may really crystallise or unmix.", "cell": "Number 6 of 6. One cell's values scatter about the glass's.", "atoms_in_the_cell": {"Al": 3, "Hf": 16, "La": 11, "N": 26, "O": 36, "Zr": 11}, "structure": {"method": "A learned potential's quench, last relaxed in r²SCAN+rVV10 by our DFT code.", "cubic_cell_side_angstrom": 11.468, "positions_angstrom": {"Al": [[9.81, 2.27, 2.9], [0.01, 1.28, 5.4], [5.29, 10.78, 0.29]], "Hf": [[8.71, 0.19, 5.02], [6.16, 5.36, 11.05], [0.49, 3.42, 9.34], [9.05, 8.14, 3.47], [0.67, 6.52, 6.91], [3.03, 3.03, 6.25], [8.96, 2.62, 7.58], [5.44, 8.22, 1.82], [2.52, 9.91, 1.72], [6.68, 11.01, 2.64], [6.19, 7.85, 8.58], [0.92, 0.69, 8.16], [10.91, 9.35, 6.64], [8.13, 8.73, 11.33], [9.31, 5.03, 5.08], [6.75, 4.98, 7.18]], "La": [[9.46, 5.93, 9.07], [3.43, 1.76, 10.08], [6.23, 2.55, 4.87], [2.73, 8.96, 8.13], [4.12, 6.2, 5.32], [11.32, 8.98, 10.38], [6.16, 9.14, 5.27], [2.85, 5.83, 9.57], [10.68, 10.71, 2.05], [3.37, 4.98, 1.91], [10.45, 5.81, 1.37]], "N": [[1.19, 8.39, 5.92], [8.18, 1.89, 5.93], [9.03, 10.28, 6.49], [4.8, 6.47, 2.94], [10.71, 8.11, 2.28], [6.04, 10.12, 7.55], [9.89, 3.41, 9.75], [5.32, 0.77, 1.69], [5.54, 3.27, 10.92], [7.04, 7.87, 3.33], [7.88, 8.84, 9.35], [4.01, 1.43, 5.44], [2.36, 11.36, 3.2], [8.44, 0.97, 8.95], [4.12, 9.4, 0.64], [0.35, 1.32, 10.02], [2.13, 8.65, 3.29], [6.81, 9.89, 0.94], [10.42, 0.84, 3.99], [9.08, 6.01, 3.23], [7.05, 4.93, 4.97], [6.82, 5.93, 9.14], [1.54, 3.86, 11.05], [8.87, 4.79, 7.1], [2.04, 2.62, 8.08], [11.46, 5.65, 5.22]], "O": [[4.3, 5.85, 11.39], [1.25, 2.49, 5.21], [10.14, 3.42, 4.4], [8.62, 10.25, 3.3], [0.95, 10.08, 0.58], [2.08, 3.01, 2.52], [10.42, 1.45, 1.14], [6.74, 7.21, 0.44], [7.78, 1.77, 11.44], [2.61, 1.23, 0.78], [2.88, 11.36, 8.26], [7.97, 2.01, 2.79], [4.79, 4.22, 6.56], [3.86, 9.75, 5.97], [10.17, 8.16, 5.06], [9.65, 7.23, 11.09], [1.61, 7.66, 9.71], [2.66, 6.43, 7.25], [11.04, 3.54, 2.18], [0.33, 10.16, 8.37], [4.97, 3.21, 2.76], [9.57, 10.19, 11.45], [4.36, 7.77, 9.16], [7.06, 3.25, 8.19], [10.67, 7.69, 7.81], [5.21, 9.77, 3.23], [5.02, 1.68, 8.21], [0.74, 11.17, 5.95], [6.05, 7.07, 6.72], [0.4, 5.28, 8.53], [1.1, 5.79, 2.69], [6.67, 11.47, 4.68], [5.37, 0.28, 10.32], [7.11, 4.65, 1.3], [2.72, 4.52, 4.77], [10.88, 1.69, 7.1]], "Zr": [[0.55, 7.47, 3.83], [6.58, 1.89, 9.66], [7.91, 10.55, 8.19], [6.46, 2.61, 1.29], [0.73, 4.08, 3.98], [9.67, 1.53, 10.58], [3.53, 1.47, 2.7], [4.57, 0.17, 7.05], [0.91, 2.4, 0.87], [6.92, 5.81, 3.12], [2.24, 10.08, 4.83]]}}, "density": {"method": "The volume that VASP's r²SCAN+rVV10 gave after the learned potential's quench.", "known_error": "It was 4% from the measured density (root mean square) in 45 oxide glasses and dense films.", "g_per_cm3": 7.06}, "thermal_conductivity": {"method": "Calculated by the harmonic theory of Allen and Feldman, in r²SCAN+rVV10 without spin, by our plane-wave PAW DFT code. That relaxed the cell's atoms again at its volume, to 0.003 eV/Å, and found its force constants by perturbation theory, at 500 eV and Γ. They were interpolated to 4×4×4 wavevectors, with the long-ranged forces of the Born charges. A mode's diffusivity sums its couplings to the others by the heat flux, and we gave that sum's delta function a Gaussian's standard deviation of 1 meV, which is four spacings of the lower half of the modes. The modes have Bose–Einstein statistics, and the structure is frozen at every temperature. Anharmonicity, the long free paths of sound waves, any electrons' heat and a film's interfaces are left out.", "known_error": "It usually reads low, and it failed its check on films. For about 55 bulk oxide glasses at room temperature, it gave a median 0.8 of the measured value, and 0.65 to 1.1 for eight in ten. About a quarter of those were measured as diffusivities, which we multiplied by our own heat capacities. For 19 oxide and nitride films the median was 0.8 too, but that range was 0.5 to 1.6, and it predicted the changes between one laboratory's films no better than assuming none. In–Zn and In–Ga–Zn oxides read 0.45 to 0.75, and no oxide of Hf or Zr could be checked. Other temperatures are nearly unchecked, and the cold values can be much lower still, as Si₃N₄'s was at 100 K.", "at_300_k_w_per_m_k": 0.724, "along_x_y_and_z_at_300_k_w_per_m_k": [0.731, 0.715, 0.726], "by_temperature_w_per_m_k": {"100 K": 0.377, "150 K": 0.508, "200 K": 0.605, "250 K": 0.674, "300 K": 0.724, "400 K": 0.785, "500 K": 0.818, "600 K": 0.838}}, "dielectric_response": {"method": "Perturbation theory in r²SCAN+rVV10 by our DFT code, on a shifted 2×2×2 mesh, with the ions' part from the harmonic modes at Γ. One soft mode can dominate that part in a cell.", "known_error": "These weren't themselves checked against measurements. In 356 oxide cells both constants were a median 2% above those of a method in VASP, whose static constant erred by about 25% against measured oxides. That one was 1.6 to 1.8 times too high for five of nine films with much La or Zr, and only 0.4 to 0.6 of the four highest measured constants, those of Nb₂O₅, SrTa₂O₆, LaLuO₃ and a bismuth borate.", "electronic_dielectric_constant": 5.36, "static_dielectric_constant": 21.6, "mean_born_charges_e": {"Al": 2.91, "Hf": 4.47, "La": 4.26, "N": -3.19, "O": -2.67, "Zr": 4.71}}, "run_times": ["r²SCAN+rVV10 relaxation, perturbation theory with a field and Allen–Feldman sums in our DFT code (103 atoms): 906 s on 16 vCPUs (AMD EPYC)."]}